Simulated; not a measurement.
{"formula": "Ca2RuIr3Si4", "space_group": "P-4m2", "property": "optical response and colour of a metal", "method": {"name": "r²SCAN", "program": "dft", "known_error": "In our tests on 21 metals, its reflectance near 633 nm missed the measured one by 4 percentage points in the median, but by 19 to 28 in copper, TiN and AuAl₂, and in an earlier test by 38 in VN."}, "notes": ["The spectrum is that of independent particles, without local fields or spin–orbit coupling. The free electrons' damping isn't calculated, but taken as 0.1 eV. The transitions between bands are smeared by 0.1 eV, and their lifetimes, which would smooth peaks and dips, are left out.", "A reflectance is a flat surface's at normal incidence, and the colour is that of its mirror reflection in daylight. They and ε are means over polarisations. The film is free-standing and has that mean ε, and the sunlight is AM1.5G. The sphere is far smaller than the wavelength, and a value for a range is a mean over photon energy.", "The lowest plasmon is taken as the first energy at which ε₁ rises through zero with an ε₂ under 2, or under 5 if that zero is sharp. The strongest peak of energy loss can lie far higher. Over 8 eV ε₁ often grazes zero, so the plasmon can be many eV wide, and another zero could have counted. Its energy hasn't been tested against measurement."], "structure": {"cell": {"a": 4.159, "c": 9.691}, "sites": [["Ca", "2g", 0, 0.5, 0.2463], ["Ru", "1a", 0, 0, 0], ["Ir", "1b", 0.5, 0.5, 0], ["Ir", "2g", 0, 0.5, 0.6268], ["Si", "1c", 0.5, 0.5, 0.5], ["Si", "1d", 0, 0, 0.5], ["Si", "2g", 0, 0.5, 0.879]], "relaxed_in": "r²SCAN", "starting_structure": "a calculated one from the Alexandria database"}, "values": {"unscreened_plasma_energy_of_free_electrons_eV": 4.44, "least_unscreened_plasma_energy_over_polarisations_eV": 3.01, "polarisation_of_plasmon_and_onset": "across c", "lowest_plasmon_eV": 19.3, "interband_onset_eV": null, "reflectance_percent": {"450 nm": 50, "550 nm": 53, "633 nm": 55, "650 nm": 55}, "permittivity_at_633_nm": {"ε1": -1.9, "ε2": 19}, "interband_ε2": {"0.5 eV": 52, "0.75 eV": 39, "1 eV": 29, "1.25 eV": 25, "1.5 eV": 21, "2 eV": 18, "3 eV": 11, "5 eV": 6.1}, "plasmonic_quality_−ε1/ε2_at_633_nm": 0.1, "colour_CIELAB": {"L*": 78, "a*": -1, "b*": 3, "C*": 3}, "sunlight_absorbed_by_an_opaque_piece_percent": 41, "daylight_through_a_10_nm_film_percent": 26, "width_of_hyperbolic_range_eV": 0.0, "absorption_of_a_small_sphere_in_water_um2_per_um3": {"400 to 700 nm": 19, "700 to 1350 nm": 6.2}, "mean_interband_ε2_from_800_to_2500_nm": 32}, "ground_state": {"method": "r²SCAN", "program": "dft", "energy_above_hull_meV_per_atom": 56, "magnetic_order": "none"}, "notes_on_the_results": {"notes": ["The free electrons' plasma energy is 4.44 eV (5.0 across c and 3.0 along c). The plasmon is given for light polarised across c, where the crystal conducts best. That polarisation's ε₁ first rises through zero at 1.72 eV, but with an ε₂ of 18 that is too damped to count as a plasmon. The lowest zero that is sharp, or has little loss, is the plasmon at 19.30 eV.", "For light polarised across c, the ε₂ of the transitions between bands is already over 1 at 0.3 eV, the lowest energy that is looked at, so no onset is given. A clear window, in which it stays under 1 just above the plasmon, is looked for only where the plasmon lies under 5 eV.", "At 633 nm, depending on the polarisation, it reflects 52% across c and 60% along c, a contrast of 8 points.", "The absorption of a small sphere of it in water has no strong, clear peak between 0.5 and 5 eV, but rises to 52 μm² per μm³ by 5 eV. The sphere's plasmon needs ε₁ near −3.5 and a small ε₂.", "From 0.40 eV to 0.98 eV, ε₁ is negative for one polarisation and positive for another, and that is the widest of several such stretches. But to count as hyperbolic it has to be larger in size than ε₂ in both, and no such range is 0.05 eV wide. Within that stretch it comes nearest at 0.63 eV, where ε is −52 + 45i across c and 11 + 59i along c."]}, "run_times": {"this_property": ["r²SCAN single point with independent-particle optics (10 atoms, 384 k-points, 192-point k-mesh for the optics, 136 bands, k·p interpolation between the k-points): 93 s on 4 vCPUs (AMD EPYC)."]}}